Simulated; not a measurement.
{"property": "capture of carriers at a defect's level", "host": "Hf₀.₅Zr₀.₅O₂ in hafnia's polar orthorhombic form, with Hf and Zr in alternate (001) planes", "formula": "HfZrO4", "space_group": "Pc", "defect": "C on a site of O next to a vacancy of O", "symbol": "C_O–v_O", "level": "(-1/-2)", "lies_on": "site 3 of O's 4 kinds (2 Hf and 2 Zr at a mean 2.19 Å in the crystal) and site 4 of O's 4 kinds (2 Hf and 2 Zr at a mean 2.19 Å in the crystal)", "method": "Every value is calculated by DFT, and not measured, in our plane-wave PAW DFT code. Each is under its method's name: the screened hybrid HSE06; DD-r²SCAN, which is r²SCAN with a share of 1/ε∞ = 0.205 of unscreened exact exchange; the middle-range hybrid HISS; or plain r²SCAN, whose gap is too narrow. The cell has 144 sites, on r²SCAN's lattice, with one mean-value k-point and smooth cutoffs centred on 510 eV (HSE06 and HISS) and 540 eV (DD-r²SCAN and r²SCAN). Each charge's start came from a search of many sites, shapes and spins in r²SCAN and HSE06, on an earlier build. HSE06 relaxed those starts. To find two states that a downhill path joins, one charge's structure is then given the other charge and relaxed. Each method relaxed both states at those spins, and followed each along the line through the minima, with closed shells kept unpolarised. Lower electronic states were searched for at both minima's structures, and not at the other points. The points take a looser SCF tolerance than the default, which moved a test's energy by under 0.2 meV. Where the carrier leaves its orbital on the defect, the difference of the two curves is extended as a straight line. Levels have Kumagai and Oba's correction (Phys. Rev. B 89, 195205), and count from that method's own band edges. The ions beyond the cell are added, as a second vibration that a point charge displaces, to the relaxation energies, Huang–Rhys factors, light, barriers and cross-sections. Cross-sections follow Alkauskas, Yan and Van de Walle (Phys. Rev. B 90, 075202), on each method's anharmonic curves. All take HSE06's electron–phonon coupling with the bands within 26 meV of the edge, uncorrected for the cell's charge, and a point charge's Sommerfeld factor at HSE06's harmonic mean mass. That analysis is by our own code. There is no spin–orbit coupling, dispersion term, vibrational entropy or narrowing of the gap by vibrations.", "lab_check": {"result": "This kind missed most of the marks that were set before it was compared with measurements. Only its levels passed. The figures are HSE06's, mostly for Si, Ge and GaN, and no gate oxide or silicon nitride was checked.", "levels": "Passed in HSE06 and DD-r²SCAN, and missed in the other two. 55 of 57 were found, and missed by 0.13 eV on average (10% of the gap), and by up to 0.67. DD-r²SCAN's missed by 0.13, HISS's by 0.18 and r²SCAN's by 0.28. Differences within a host missed by 0.14 eV, which is 90% of their mean size, though those over 0.2 eV had the right sign in 93% of pairs. The only three in oxides (Ga₂O₃ and ZnO) were all about 0.4 eV too shallow (34 to 71% of their depth). HSE06's gaps of GaN and AlN are 8% too narrow, and the other hybrids' 5 to 16% too wide. Oxides' gaps may be further off.", "relaxation_energies": "Missed. 20 were too large by 0.17 eV on average (53% of the measured mean), as an offset and not a factor, and the other hybrids' were larger still. In GaN about 0.07 eV of that comes from how the measured ones are defined. Changes within a host were good to 28%, and those over 0.1 eV had the right sign in 96% of pairs. Ten phonon energies were 37% too low, largely as they leave out the ions beyond the cell.", "light": "Missed. All 16 energies were too low, by 0.45 eV on average (17%; DD-r²SCAN's missed by 12% and HISS's by 11%) and by up to 1.3 in ZnO, though changes over 0.2 eV within a host all had the right sign. Ten widths in GaN were within 11% on average, but their order was unreliable.", "cross_sections": "Missed badly. 30 of 44 got a value. The 16 that release under three times their relaxation energy were off by a median factor of 10, and by up to 10⁵. The other 14 were off by a median factor of about 6,000, and by up to 10¹⁰ or more, nearly all too low, as were all 7 at attractive centres.", "barriers": "Missed. The cross-sections' own had a value for only 11, which missed by 0.02 eV on average, or as much as their size. Of the 16 classical barriers on the curves, 8 were under 0.1 eV, and the rest were 0.12 to 2.3 eV. So a high barrier or a small cross-section here doesn't show that the real capture is slow."}, "known_error": "A random sample, of 69 levels of 25 defects, was repeated in HSE06 in a cell about twice as large, at one k-point. In gaps over 2 eV the levels moved by 0.3% of the gap on average, the relaxation energies by 1.5% of their mean and the barriers by 5% of theirs. In narrower gaps those were 1.3%, 7% and 27%, the last mostly in a few cases. Cross-sections typically moved under twofold, but at worst by over 10⁵ (in Ge). By the later, fuller set of those repeats, about one in nine distances between the minima, and one in seven Huang–Rhys factors, moved by 10% or more. Searching 26 crossings in all coordinates changed their barriers by about 20% of their mean, and lowered 5 by over 0.1 eV. In a small cell, VASP's HSE06 repeated 172 sums of the two relaxation energies to 0.3% of their mean in the wider gaps, and to 0.5% in the narrower. In one more it ended in another electronic state, and was 55% higher. A barrier that rests on an extended curve is rough. Searching 61 defects again, with three times the random moves, found a lower state at 7 of their 183 stable charges (4%).", "definitions": "Q is the mass-weighted distance along the straight line from the higher charge's minimum (x = 0) to the lower's (x = 1). A charge's relaxation energy is its energy at the other's structure above its own minimum. Its phonon energy is from the cell's curvature along Q about that minimum, and its Huang–Rhys factor counts the phonons in its relaxation. A barrier on the curves is the least classical energy at which the two states meet, with the carrier at its band's edge. Tunnelling or a crossing off the line can make a real activation energy far lower, and a repulsive centre's field adds to it. Marcus's is (released − λ)²/4λ, for the mean relaxation energy λ, where the two are within twofold. A capture is inverted if it releases more than the final charge's relaxation energy. Light's energies are vertical ones, between the level and that band's edge. They're given where they lie in the gap and both charges keep the carrier on the defect, and don't show that it glows. A width is at half height, for a Gaussian. It takes one vibration along the line for all those in the cell, and so is narrower than they would give wherever soft and stiff ones both take part. A cross-section is for direct capture by many phonons alone, into one final structure, and is the coefficient over √(3kT/m), with the density-of-states mass. It leaves out capture through excited or hydrogen-like states, other vibrations, Auger capture and light, so a real one can be far larger. The carrier is taken to be in its band, though many oxides trap holes by themselves. A host's atom between the sites, with an empty site beside it, has sometimes just swung aside by about 1 Å, with its bonds whole. A small v is a vacancy.", "notes_with_values_in_HSE06_unless_they_name_another_method": ["In this host HSE06 traps a hole with no defect, about 0.35 eV from its band's edge. So a defect binds one only by as much as its level is deeper than that.", "Some of these results are doubtful; see the notes after them."], "band_gap_eV": {"HSE06": 5.62, "DD-r²SCAN": 6.33, "HISS": 6.49, "r²SCAN": 4.47}, "level_above_valence_band_eV": {"HSE06": 4.3, "DD-r²SCAN": 4.74, "HISS": 4.99, "r²SCAN": 3.53}, "distance_between_the_minima_u½Å": {"HSE06": 2.71, "DD-r²SCAN": 2.69, "HISS": 2.72, "r²SCAN": 2.63}, "longest_move_of_an_atom_Å": {"HSE06": 0.11, "DD-r²SCAN": 0.11, "HISS": 0.11, "r²SCAN": 0.11}, "part_of_each_relaxation_energy_from_ions_beyond_the_cell_eV": 0.29, "states": [{"charge": -1, "net_spin_μB": 1, "structure_in_HSE06": "One C lies on a 4-fold site of O, with 2 Zr at 2.09 to 2.12 Å, 2 Hf at 2.16 to 2.22 Å and 1 O at 2.64 Å. A 4-fold site of O is empty, 2.35 Å from the C.", "relaxation_energy_eV": {"HSE06": 0.91, "DD-r²SCAN": 0.92, "HISS": 0.97, "r²SCAN": 0.84}, "phonon_energy_meV": {"HSE06": 26, "DD-r²SCAN": 27, "HISS": 27, "r²SCAN": 25}, "Huang_Rhys_factor": {"HSE06": 27.0, "DD-r²SCAN": 27.0, "HISS": 29.0, "r²SCAN": 25.0}}, {"charge": -2, "net_spin_μB": 0, "structure_in_HSE06": "One C lies on a 4-fold site of O, with 2 Zr at 2.08 to 2.10 Å, 2 Hf at 2.12 to 2.18 Å and 1 O at 2.65 Å. A 4-fold site of O is empty, 2.43 Å from the C.", "relaxation_energy_eV": {"HSE06": 0.86, "DD-r²SCAN": 0.88, "HISS": 0.93, "r²SCAN": 0.78}, "phonon_energy_meV": {"HSE06": 27, "DD-r²SCAN": 27, "HISS": 28, "r²SCAN": 26}, "Huang_Rhys_factor": {"HSE06": 25.0, "DD-r²SCAN": 25.0, "HISS": 26.0, "r²SCAN": 23.0}}], "electron_capture": {"reaction": "C_O–v_O(-1) + e⁻ → C_O–v_O(-2)", "centre": "repulsive", "energy_released_eV": {"HSE06": 1.32, "DD-r²SCAN": 1.6, "HISS": 1.5, "r²SCAN": 0.94}, "barrier_on_the_curves_eV": {"HSE06": 0.07, "r²SCAN": 0.01}, "Marcus's_barrier_eV": {"HSE06": 0.05, "DD-r²SCAN": 0.13, "HISS": 0.08, "r²SCAN": 0.01}, "emitted_light_eV": {"HSE06": 0.46, "DD-r²SCAN": 0.72, "HISS": 0.57, "r²SCAN": 0.16}, "its_width_at_0_K_eV": {"DD-r²SCAN": 0.46}, "absorbed_light_that_frees_the_carrier_eV": {"HSE06": 2.23, "DD-r²SCAN": 2.52, "HISS": 2.47, "r²SCAN": 1.78}, "direct_multiphonon_cross_section_at_300_K_cm²": {"HSE06": 6.9e-18, "DD-r²SCAN": 7.2e-19, "HISS": 3.3e-18, "r²SCAN": 2.8e-17}, "its_range_among_the_hybrids_in_decades": 1.0, "in_HSE06": {"coupling_eV_per_u½Å": 0.0098, "coupling_taken_at": "C_O–v_O(-2)", "Sommerfeld_factor_at_300_K": 0.015, "coefficient_at_300_K_cm³_per_s": 6e-11, "cross_section_cm²": {"150 K": 1.4e-18, "450 K": 1.6e-17}, "its_activation_energy_near_300_K_eV": 0.06}}, "hole_capture": {"reaction": "C_O–v_O(-2) + h⁺ → C_O–v_O(-1)", "centre": "attractive", "energy_released_eV": {"HSE06": 4.3, "DD-r²SCAN": 4.74, "HISS": 4.99, "r²SCAN": 3.53}, "barrier_rests_on_an_extended_curve_in": "HSE06, DD-r²SCAN and HISS", "barrier_on_the_curves_eV": {"HSE06": "over 2.5", "DD-r²SCAN": "over 2.5", "HISS": "over 2.5"}, "Marcus's_barrier_eV": {"HSE06": "over 2.5", "DD-r²SCAN": "over 2.5", "HISS": "over 2.5", "r²SCAN": 2.27}, "emitted_light_eV": {"HSE06": 3.39, "DD-r²SCAN": 3.81, "HISS": 4.02, "r²SCAN": 2.69}, "its_width_at_0_K_eV": {"HSE06": 0.47, "DD-r²SCAN": 0.48, "HISS": 0.49, "r²SCAN": 0.46}, "absorbed_light_that_frees_the_carrier_eV": {"HSE06": 5.16, "DD-r²SCAN": 5.61, "HISS": 5.92, "r²SCAN": 4.31}, "doubts_on_the_cross_section": "In HSE06 the capture releases over three times its relaxation energy, where one vibration gives far too little, and other routes usually take over. An attractive centre often captures much faster through its hydrogen-like states.", "direct_multiphonon_cross_section_at_300_K_cm²": {"HSE06": "under 1e-24", "DD-r²SCAN": "under 1e-24", "HISS": "under 1e-24", "r²SCAN": "under 1e-24"}, "in_HSE06": {"coupling_eV_per_u½Å": 0.0031, "coupling_taken_at": "C_O–v_O(-1)", "Sommerfeld_factor_at_300_K": 18.0}}, "agreement_between_methods": {"the_level_lies": {"in the gap's upper half": "HSE06, DD-r²SCAN, HISS and r²SCAN"}, "the_lower_barrier_on_the_curves_is": {"the electron's": "HSE06, DD-r²SCAN, HISS and r²SCAN"}, "the_electron's_capture_is": {"inverted": "HSE06, DD-r²SCAN, HISS and r²SCAN"}, "the_hole's_capture_is": {"inverted": "HSE06, DD-r²SCAN, HISS and r²SCAN"}, "range_of_λ_among_the_hybrids_as_percent_of_its_mean": 7}, "atoms_in_HSE06": {"orbital_that_takes_the_carrier": "By Löwdin's projections at x = 0.5 and one k-point, which can make like atoms differ, it has 26% on Hf2 (mostly d), 22% on Zr2 (mostly d), 16% on Zr1 (mostly d) and 13% on Hf4 (mostly d), and 3% on the half of the atoms that is furthest from the defect.", "bonds_and_near_distances_that_change_most_Å_from_-1_to_-2": ["Hf2–Hf4 3.724 → 3.555", "Zr2–Zr1 3.595 → 3.430", "Zr2–Hf4 4.052 → 3.891", "Zr2–Hf2 3.55 → 3.41", "Zr2–O9 2.167 → 2.241", "Hf2–O10 2.119 → 2.192", "Hf4–O11 2.065 → 2.136", "O8–Zr1 2.056 → 2.119", "Zr3–O1 2.364 → 2.311", "Hf5–O3 2.336 → 2.283"], "shortest_distances_between_a_vacancy's_neighbours_Å": ["Hf–Zr 3.51 → 3.38 (3.43 in the perfect crystal)", "Hf–Zr 3.55 → 3.41 (3.48 in the perfect crystal)", "Zr–Zr 3.59 → 3.43 (3.54 in the perfect crystal)", "Hf–Zr 3.61 → 3.47 (3.48 in the perfect crystal)", "Hf–Hf 3.72 → 3.55 (3.53 in the perfect crystal)", "Zr–Hf 4.05 → 3.89 (3.90 in the perfect crystal)"], "columns": "atom | place at x = 0, in Å from the defect's middle | move to x = 1, in Å | moments at x = 0 and 1, in μB | Bader charges likewise", "nearest_atoms": ["C1 | 0.09 0.00 -1.17 | 0.00 0.01 -0.07 | 0.03 0.00 | -1.98 -1.94", "Zr1 | 1.20 -1.41 -0.10 | -0.07 0.06 0.03 | 0.13 0.00 | 2.47 2.37", "Zr2 | -1.49 0.97 -0.14 | 0.06 -0.05 0.04 | 0.22 0.00 | 2.42 2.33", "Hf1 | 1.45 0.94 -2.56 | 0.01 0.00 -0.02 | 0.01 0.00 | 2.65 2.64", "Hf2 | -1.20 -1.42 2.46 | 0.05 0.06 -0.05 | 0.26 0.00 | 2.46 2.11", "Hf3 | -1.07 -1.31 -2.53 | 0.00 0.02 -0.02 | 0.01 0.00 | 2.67 2.66", "Hf4 | 1.57 1.07 2.50 | -0.06 -0.07 -0.06 | 0.10 0.00 | 2.70 2.61", "O1 | 0.12 -0.01 3.56 | -0.01 0.01 0.08 | 0.03 0.00 | -1.43 -1.42", "O2 | 0.55 -2.32 1.74 | 0.01 -0.05 0.03 | 0.03 0.00 | -1.42 -1.41", "O3 | 2.46 -0.30 1.20 | 0.05 -0.04 -0.01 | 0.01 0.00 | -1.41 -1.41", "O4 | -2.68 -0.40 1.18 | -0.03 0.01 0.01 | 0.03 0.00 | -1.42 -1.41", "O5 | -0.56 -2.54 -0.90 | -0.02 0.02 0.00 | 0.00 0.00 | -1.36 -1.36", "O6 | 0.58 2.61 1.68 | 0.01 0.03 0.02 | 0.01 0.00 | -1.39 -1.39", "O7 | -2.62 -0.42 -1.39 | 0.01 -0.01 0.02 | 0.00 0.00 | -1.39 -1.39", "O8 | 2.07 -3.08 -0.92 | -0.02 -0.01 0.05 | 0.01 0.00 | -1.37 -1.38", "O9 | -3.25 2.01 -0.88 | 0.00 -0.01 0.03 | 0.01 0.00 | -1.37 -1.37", "O10 | -0.63 -2.35 4.27 | 0.01 0.00 0.01 | 0.01 0.00 | -1.37 -1.37", "Zr3 | -1.49 1.01 4.96 | 0.00 -0.01 0.01 | 0.00 0.00 | 2.73 2.73", "O11 | 2.04 2.01 4.28 | -0.03 -0.02 -0.01 | 0.00 0.00 | -1.37 -1.37", "Hf5 | 4.13 -1.37 2.44 | 0.00 0.01 -0.01 | 0.00 0.00 | 2.78 2.77"]}, "curves_in_HSE06": {"columns": "x | Q in u½Å | the cell's energy in eV above its own minimum, of C_O–v_O(-1) | of C_O–v_O(-2). Brackets mark a point that the curve leaves out, as one charge's electrons are changing their state there or before it, and a dash one that wasn't obtained.", "points": ["-2.25 | -6.09 | 2.418 | –", "-1.58 | -4.28 | 1.369 | (2.886)", "-1.01 | -2.74 | 0.588 | (2.017)", "-0.48 | -1.30 | 0.135 | 1.194", "0.00 | 0.00 | 0.000 | 0.578", "0.25 | 0.68 | 0.038 | 0.333", "0.50 | 1.36 | 0.153 | 0.151", "0.75 | 2.03 | 0.348 | 0.039", "1.00 | 2.71 | 0.622 | 0.000", "1.48 | 4.01 | 1.380 | 0.148", "1.96 | 5.31 | 2.452 | 0.610", "2.44 | 6.62 | 3.842 | 1.409", "2.94 | 7.96 | (5.581) | 2.609"]}, "host_crystal": {"primitive_cell_Å": ["0.0000 5.0511 0.0000", "-0.0077 0.0000 5.0781", "5.2654 0.0000 -0.0080"], "supercell_matrix": [[-2, 1, -1], [1, -2, -1], [-1, -2, 1]], "nearest_image_Å": 12.5, "means_over_directions_in_r²SCAN": {"optical_permittivity": 4.88, "static_permittivity": 23.6, "mean_longitudinal_optical_phonon_meV": 83}, "masses_of_one_band_and_valley_in_HSE06": {"electron": {"density_of_states": 1.8, "harmonic_mean": 1.8}, "hole": {"density_of_states": 2.5, "harmonic_mean": 1.7}}}, "notes_on_the_results": {"notes_with_values_in_HSE06_unless_they_name_another_method": ["This C_O–v_O(-1) lies 0.10 eV above the lowest that was found at that charge, which lies on site 1 of O's 4 kinds (1 Hf and 2 Zr at a mean 2.11 Å in the crystal) and site 4 of O's 4 kinds (2 Hf and 2 Zr at a mean 2.19 Å in the crystal). The level between the two charges' lowest states, which needs a change of site, is at 4.40 eV from the valence band's edge.", "C_O–v_O(-1) is never the lowest charge (a negative U), by at least 0.02 eV: 0 and -2 are equal at 4.42 eV from the valence band's edge, though their lowest states and its own aren't all on one kind of site."]}, "run_times": ["HSE06 relaxation and search for lower electronic states in our DFT code, 4 runs (143 atoms): 29 to 34 s each on one H100.", "HSE06 in our DFT code: both charges' relaxations, the points of both curves, and the searches for lower electronic states (143 atoms): 225 s on one H100.", "HSE06 relaxation of the perfect supercell, and band edges in the primitive cell, in our DFT code (144 atoms): 24 s on one H200.", "HSE06 electron–phonon couplings with the band edges in our DFT code (143 atoms): 145 s on one H100.", "DD-r²SCAN in our DFT code: both charges' relaxations, the points of both curves, and the searches for lower electronic states (143 atoms): 331 s on one H100.", "DD-r²SCAN relaxation of the perfect supercell, and band edges in the primitive cell, in our DFT code (144 atoms): 24 s on one H200.", "HISS in our DFT code: both charges' relaxations, the points of both curves, and the searches for lower electronic states (143 atoms): 310 s on one H100.", "HISS relaxation of the perfect supercell, and band edges in the primitive cell, in our DFT code (144 atoms): 34 s on one H200.", "r²SCAN in our DFT code: both charges' relaxations, the points of both curves, and the searches for lower electronic states (143 atoms): 1,443 s on 32 vCPUs (AMD EPYC 9755).", "r²SCAN relaxation of the perfect supercell, and band edges in the primitive cell, in our DFT code (144 atoms): 17 s on 32 vCPUs (AMD EPYC)."]}